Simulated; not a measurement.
{"formula": "Y2In3UTe6", "space_group": "C2/m", "property": "effective masses", "method": {"name": "r²SCAN+rVV10 without spin–orbit coupling or phonons, as the bare bands' conductivity masses, averaged over each edge's carriers at 300 K", "program": "The DFT code and BoltzTraP2 26.3.1", "known_error": "We have no test on magnets or on f bands, whose masses depend strongly on the functional."}, "notes": ["A carrier's mass is the harmonic mean over directions.", "The distance to the next band is the least at one k-point, among the states within 0.1 eV of the edge.", "The moments are held in their order, which a real crystal may have lost at 300 K. Another order, even of nearly the same energy, can halve or double a heavy mass.", "In reality an actinide's 5f bands are much changed by spin–orbit coupling and by correlation, which are left out, so the figures for any edge that is made of them are only a rough guide.", "The remaining notes are on the crystal's structure and ground state.", "A partly filled 5f shell has several states in r²SCAN, and a calculation can end in one that is up to 0.1 eV per atom above the lowest, with another gap and another ranking of the magnetic orders.", "The ground state's moments on uranium are the spins alone, without the orbital moments that spin–orbit coupling brings. The real moments on uranium, and their order, may be quite different, or they may vanish.", "The ground state's band edges weren't searched for again with spin–orbit coupling, so its gap with that may be too wide. The ground state's two gaps alone don't show whether spin–orbit coupling has inverted the bands.", "r²SCAN+rVV10 can choose the wrong magnetic order, or give one to a crystal that really has none."], "caution": "The crystal's structure or ground state is in some doubt; see the notes after the results.", "structure": {"cell": {"a": 7.638, "b": 13.223, "c": 8.432, "beta": 107.57}, "sites": [["Y", "4g", 0, 0.167, 0], ["In", "2c", 0, 0, 0.5], ["In", "4h", 0, 0.3352, 0.5], ["U", "2b", 0, 0.5, 0], ["Te", "4i", 0.2341, 0, 0.2219], ["Te", "8j", 0.2446, 0.3302, 0.2241]], "relaxed_in": "r²SCAN+rVV10", "starting_structure": "a calculated one from the Alexandria database"}, "values": {"electron_mass_mₑ": 0.55, "electron_masses_by_direction_mₑ": {"along a": 0.37, "along b": 0.4, "normal to the ab plane": 3.8}, "electron_density_of_states_mass_mₑ": 2.0, "effective_density_of_conduction_states_at_300_K_per_cm3": 7e+19, "distance_to_the_next_conduction_band_of_its_spin_eV": 0.03, "hole_mass_mₑ": 0.21, "hole_masses_by_direction_mₑ": {"normal to the ab plane": 0.15, "along a": 0.25, "along b": 0.25}, "hole_density_of_states_mass_mₑ": 0.2, "effective_density_of_valence_states_at_300_K_per_cm3": 2.3e+18, "distance_to_the_next_valence_band_of_its_spin_eV": 0.36}, "ground_state": {"method": "r²SCAN+rVV10", "program": "dft", "energy_above_hull_meV_per_atom": 36, "magnetic_order": "antiferromagnetic"}, "notes_on_the_results": {"notes": ["The magnetic cell is twice as large as the crystal's primitive cell. That folds the bands, so the next band can be the same one, brought from another wavevector.", "The remaining notes are on the crystal's structure and ground state.", "In r²SCAN+rVV10, a gap as narrow as this crystal's is often half the real one, or less."]}, "run_times": {"this_property": ["r²SCAN+rVV10 single point with band energies, 6 runs (24 atoms, 48 k-points, spin-polarised): from 3.5 min (bands at 42 k-points) to 14 min (bands at 320 k-points) on 16 vCPUs, summing to 53 min.", "BoltzTraP2, band interpolation and Boltzmann transport (24 atoms, 14 bands, 714 irreducible k-points): 40 s on 4 vCPUs (AMD EPYC).", "Together these used 14 vCPU-hours."]}}